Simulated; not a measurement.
{"material": "amorphous Nb₀.₈Y₀.₂O₂.₃ on 4H-SiC", "family": "amorphous insulators on GaN and silicon carbide", "design": {"channel": "4H-SiC", "host": "Nb", "guest": "Y", "share": 0.2, "nitrogen": 0}, "what": "one cell of amorphous Nb₀.₈Y₀.₂O₂.₃", "formula": "Nb24Y6O69", "method": "Quenched from the melt with the learned potential PET-MAD, which also gave the vibrations, and relaxed with its cell in r²SCAN (our DFT code). The gap with vibrations is from one snapshot, so its difference from the gap at rest is noisy. A gap is at Γ. It passes over one filled level for every 20 anions, and up to as many empty ones that are spread over fewer than ten atoms. The number of empty levels that are passed over is 0 in r²SCAN, 0 in HSE06, and in dielectric-dependent PBE0 0 at rest and 1 in the snapshot. So those four gaps may not all end on the same level. With no empty level passed over in each, and the same filled ones, the gaps would be 3.59, 4.64, 5.54 and 5.26 eV. Our DFT code is version 0.2.0, and VASP is version 6.6.1, in our patched build r10. PET-MAD gives forces in two ways, as the gradient of its energy and by a quicker direct prediction, which needn't agree with it. This cell was quenched with the gradient, and the glasses in the method's own check against measurements with the direct forces. The optical permittivity is from r²SCAN in VASP.", "check_against_measurements": {"summary": "Barriers for holes were compared with 18 photoemission values from three groups, mostly of simple oxides on GaN. A change of insulator within one group's values was 0.63 eV off, against 1.03 eV for predicting no change, but among the metal oxides alone it was hardly better than predicting no change. Barriers for electrons failed the same check (1.6 eV off, no better than no change), and oxynitrides, the interface's own dipole and the other properties are unchecked.", "properties": {"barrier for holes": {"bar": "missed, with an error in a change of 0.63 eV, where 0.5 was allowed and predicting no change gives 1.03", "least_change_taken_as_resolved": "0.65 eV"}}, "failed": {"barrier for electrons": "an error in a change of 1.63 eV, against a bar of 0.50 and 1.60 for predicting no change"}}, "known_limit": "Against 12 measured cases on GaN and SiC, ten of this method's conduction edges were within about 0.8 eV, as often high as low. MgO's was about 3 eV too low, and that of an oxide of Al and Ti 1.5 eV too high. So a change in the barrier for electrons between insulators was no better than predicting none.", "caveats": ["By our own rule, a cell is partly crystallised if its cations' strongest Bragg peak is over half a perfect crystal's. Glassy ones have 0.15 to 0.4 of it, and some lie between.", "The hybrid's gaps of these glasses can miss those of real films by about 2 eV either way. Silica's is 9.9 eV against a measured 8.9 (Afanas'ev and Stesmans, 2000), and MgO's barriers on GaN are 2.3 eV for holes and 0.1 for electrons, against a measured 1.2 and 2.8 (Supardan and colleagues, 2019)."], "quench_ps": 13.8, "partly_crystallised": false, "density_g_cm3": 3.957, "optical_permittivity_zz": 3.773, "gap_ev": {"r2scan": 3.595, "hse06": 4.64, "dielectric_dependent_pbe0": 5.543, "dielectric_dependent_pbe0_with_vibrations": 5.457}, "cations": {"Nb": {"anions_around": 5.417, "median_bond_angstrom": 1.952}, "Y": {"anions_around": 5.667, "median_bond_angstrom": 2.268}}, "largest_force_left_ev_angstrom": 0.054, "structure_from_learned_potential": {"lattice_angstrom": [[11.716, 0.0, 0.0], [0.0, 11.716, 0.0], [0.0, 0.0, 11.716]], "sites_fractional": [["O", 0.2279, 0.9347, 0.2635], ["O", 0.1283, 0.3795, 0.4111], ["O", 0.8444, 0.8464, 0.0118], ["Nb", 0.8528, 0.3229, 0.2762], ["Nb", 0.3935, 0.2075, 0.7865], ["O", 0.7897, 0.9938, 0.7294], ["Y", 0.0757, 0.0837, 0.9838], ["Nb", 0.9007, 0.8773, 0.4381], ["O", 0.5092, 0.4806, 0.3938], ["O", 0.1946, 0.8156, 0.8468], ["Y", 0.19, 0.4054, 0.5889], ["O", 0.4755, 0.2483, 0.3317], ["O", 0.599, 0.086, 0.3819], ["Nb", 0.2311, 0.9732, 0.4211], ["O", 0.8457, 0.2321, 0.1428], ["O", 0.2375, 0.9647, 0.0282], ["O", 0.7455, 0.2859, 0.9056], ["O", 0.8795, 0.4688, 0.3646], ["O", 0.2614, 0.801, 0.4521], ["O", 0.675, 0.5763, 0.9648], ["Nb", 0.4172, 0.6769, 0.7017], ["Nb", 0.0478, 0.7719, 0.8792], ["O", 0.8385, 0.6423, 0.139], ["O", 0.0879, 0.1463, 0.1622], ["O", 0.8087, 0.2255, 0.5998], ["O", 0.711, 0.2935, 0.3417], ["O", 0.5726, 0.0324, 0.6011], ["O", 0.1006, 0.4487, 0.7683], ["Nb", 0.7827, 0.522, 0.0585], ["O", 0.558, 0.277, 0.5558], ["Y", 0.6687, 0.8696, 0.6284], ["O", 0.9886, 0.9235, 0.8613], ["Nb", 0.3636, 0.3993, 0.3168], ["O", 0.616, 0.2012, 0.1145], ["Nb", 0.7861, 0.8059, 0.1517], ["Nb", 0.327, 0.8865, 0.1429], ["Y", 0.6961, 0.3235, 0.7123], ["O", 0.5273, 0.2788, 0.7905], ["O", 0.0216, 0.3719, 0.2287], ["Nb", 0.4947, 0.1307, 0.5149], ["O", 0.6387, 0.7619, 0.126], ["O", 0.3939, 0.8431, 0.758], ["Y", 0.187, 0.5972, 0.123], ["Nb", 0.7915, 0.9547, 0.876], ["Nb", 0.0348, 0.5016, 0.3577], ["Nb", 0.1513, 0.738, 0.5462], ["O", 0.2018, 0.4715, 0.9879], ["O", 0.8845, 0.0847, 0.967], ["O", 0.6766, 0.0458, 0.9447], ["O", 0.3793, 0.1551, 0.6331], ["O", 0.2113, 0.9665, 0.5937], ["O", 0.4548, 0.6357, 0.8455], ["O", 0.6261, 0.4738, 0.6291], ["O", 0.8299, 0.8077, 0.5562], ["O", 0.0942, 0.5895, 0.4984], ["O", 0.8753, 0.0301, 0.453], ["Nb", 0.6024, 0.9513, 0.306], ["Nb", 0.1141, 0.2333, 0.2863], ["O", 0.9976, 0.0609, 0.6495], ["O", 0.5442, 0.7268, 0.6303], ["Y", 0.573, 0.7383, 0.9485], ["O", 0.3154, 0.2501, 0.9347], ["O", 0.3435, 0.3663, 0.4797], ["O", 0.9443, 0.2282, 0.3742], ["O", 0.045, 0.2783, 0.5896], ["O", 0.7279, 0.9571, 0.2058], ["O", 0.475, 0.4097, 0.186], ["O", 0.8491, 0.4373, 0.7303], ["O", 0.4628, 0.9286, 0.2211], ["O", 0.7274, 0.4192, 0.1668], ["O", 0.6856, 0.8317, 0.8355], ["O", 0.0748, 0.2571, 0.9196], ["O", 0.2618, 0.2807, 0.2544], ["O", 0.3056, 0.7356, 0.1426], ["O", 0.0584, 0.8077, 0.6715], ["O", 0.2752, 0.5179, 0.273], ["O", 0.4206, 0.0589, 0.8515], ["Nb", 0.501, 0.4376, 0.5436], ["Nb", 0.1977, 0.3488, 0.891], ["O", 0.277, 0.3262, 0.7399], ["O", 0.0598, 0.8622, 0.4515], ["O", 0.1391, 0.1091, 0.4017], ["O", 0.4259, 0.8613, 0.9905], ["Nb", 0.9562, 0.4915, 0.8209], ["O", 0.191, 0.0388, 0.823], ["Nb", 0.753, 0.1775, 0.0126], ["Nb", 0.9393, 0.1756, 0.5401], ["O", 0.071, 0.7171, 0.0192], ["Nb", 0.5834, 0.3024, 0.2323], ["O", 0.2507, 0.6871, 0.6563], ["O", 0.6357, 0.8589, 0.4235], ["O", 0.9126, 0.4662, 0.9749], ["O", 0.9587, 0.6507, 0.8101], ["Nb", 0.3329, 0.9283, 0.8751], ["O", 0.3731, 0.0362, 0.4334], ["O", 0.8698, 0.8085, 0.2959], ["O", 0.3907, 0.5254, 0.6278], ["Nb", 0.104, 0.9641, 0.707], ["O", 0.0571, 0.6101, 0.2515]]}, "structure_after_r2scan": {"lattice_angstrom": [[11.311, -0.119, -0.171], [-0.119, 12.09, -0.086], [-0.171, -0.086, 11.872]], "sites_fractional": [["O", 0.2321, 0.9442, 0.2589], ["O", 0.1345, 0.4724, 0.4527], ["O", 0.8861, 0.829, 0.9845], ["Nb", 0.8587, 0.3396, 0.2692], ["Nb", 0.3805, 0.1848, 0.8153], ["O", 0.8, 0.9861, 0.7242], ["Y", 0.098, 0.1, 0.9706], ["Nb", 0.8705, 0.9075, 0.4095], ["O", 0.5195, 0.4492, 0.4136], ["O", 0.1788, 0.822, 0.8349], ["Y", 0.2036, 0.4035, 0.6103], ["O", 0.4734, 0.203, 0.3901], ["O", 0.6142, 0.0536, 0.3239], ["Nb", 0.2031, 0.9601, 0.4131], ["O", 0.8308, 0.2347, 0.1469], ["O", 0.2248, 0.955, 0.0195], ["O", 0.7411, 0.2751, 0.9205], ["O", 0.8747, 0.4672, 0.374], ["O", 0.2253, 0.8006, 0.4332], ["O", 0.6689, 0.5907, 0.9892], ["Nb", 0.4076, 0.6745, 0.6897], ["Nb", 0.0343, 0.7769, 0.8973], ["O", 0.8321, 0.6758, 0.1612], ["O", 0.0855, 0.1339, 0.1532], ["O", 0.8137, 0.2365, 0.6107], ["O", 0.7136, 0.28, 0.3419], ["O", 0.5713, 0.0208, 0.5789], ["O", 0.1105, 0.4566, 0.7824], ["Nb", 0.7925, 0.5504, 0.0769], ["O", 0.5463, 0.2652, 0.5926], ["Y", 0.6615, 0.87, 0.6403], ["O", 0.9983, 0.942, 0.8572], ["Nb", 0.3796, 0.3712, 0.33], ["O", 0.6179, 0.1307, 0.1275], ["Nb", 0.835, 0.8377, 0.1436], ["Nb", 0.3174, 0.8854, 0.1343], ["Y", 0.6921, 0.3104, 0.7355], ["O", 0.5174, 0.2575, 0.8226], ["O", 0.021, 0.353, 0.2317], ["Nb", 0.4657, 0.1222, 0.5365], ["O", 0.6539, 0.8281, 0.0983], ["O", 0.3949, 0.8402, 0.7504], ["Y", 0.2063, 0.5875, 0.1386], ["Nb", 0.805, 0.9553, 0.8702], ["Nb", 0.0178, 0.5477, 0.3853], ["Nb", 0.1249, 0.7675, 0.5557], ["O", 0.2204, 0.4647, 0.0033], ["O", 0.8978, 0.0949, 0.9524], ["O", 0.6816, 0.0429, 0.9218], ["O", 0.3671, 0.1358, 0.6604], ["O", 0.1988, 0.9294, 0.6003], ["O", 0.4546, 0.6415, 0.831], ["O", 0.62, 0.4588, 0.6615], ["O", 0.7887, 0.8311, 0.5139], ["O", 0.0089, 0.6674, 0.4888], ["O", 0.8556, 0.0497, 0.451], ["Nb", 0.6345, 0.9732, 0.1886], ["Nb", 0.0949, 0.2102, 0.2837], ["O", 0.0052, 0.0773, 0.6419], ["O", 0.5345, 0.725, 0.6153], ["Y", 0.5754, 0.7447, 0.9437], ["O", 0.278, 0.2186, 0.9502], ["O", 0.342, 0.3471, 0.4966], ["O", 0.9407, 0.234, 0.375], ["O", 0.0586, 0.2841, 0.5758], ["O", 0.7899, 0.9956, 0.118], ["O", 0.4833, 0.3169, 0.2159], ["O", 0.8482, 0.4343, 0.7594], ["O", 0.4654, 0.9481, 0.172], ["O", 0.7578, 0.44, 0.1744], ["O", 0.6923, 0.8308, 0.8294], ["O", 0.0536, 0.2816, 0.9202], ["O", 0.2464, 0.2679, 0.2947], ["O", 0.3087, 0.739, 0.1615], ["O", 0.0203, 0.8219, 0.6721], ["O", 0.3141, 0.4882, 0.2638], ["O", 0.4246, 0.0443, 0.876], ["Nb", 0.4987, 0.419, 0.5636], ["Nb", 0.1953, 0.3503, 0.9022], ["O", 0.282, 0.3176, 0.7638], ["O", 0.0332, 0.8945, 0.4563], ["O", 0.1114, 0.0951, 0.397], ["O", 0.4067, 0.8355, 0.9818], ["Nb", 0.9636, 0.4997, 0.838], ["O", 0.2023, 0.0414, 0.8114], ["Nb", 0.7639, 0.1623, 0.0143], ["Nb", 0.9381, 0.1867, 0.5375], ["O", 0.0957, 0.7084, 0.0162], ["Nb", 0.5875, 0.2066, 0.2751], ["O", 0.2343, 0.687, 0.6396], ["O", 0.7372, 0.8794, 0.2879], ["O", 0.9233, 0.5004, 0.9929], ["O", 0.9605, 0.6538, 0.8152], ["Nb", 0.3273, 0.9146, 0.8672], ["O", 0.3464, 0.028, 0.4567], ["O", 0.949, 0.8679, 0.2508], ["O", 0.3832, 0.519, 0.631], ["Nb", 0.0878, 0.9677, 0.7089], ["O", 0.0621, 0.5969, 0.2492]]}, "run_times": ["r²SCAN and HSE06 on the channel's crystal in our DFT code (8 atoms): 8 s on 16 vCPUs (Intel Xeon).", "melt and quench of the insulator on the channel with PET-MAD, 10 runs (279 atoms): 1,115 to 1,796 s each on 16 vCPUs (AMD EPYC).", "r²SCAN relaxation of the stack in our DFT code, 10 runs (375 atoms): 280 to 901 s each on 16 vCPUs (Intel Xeon).", "melt, quench and vibrations of the glass with PET-MAD, on its energy's gradient, 6 runs (99 atoms): 3,350 to 3,581 s each on 4 vCPUs (AMD EPYC).", "r²SCAN relaxation of the glass in our DFT code, 6 runs (99 atoms): 157 to 786 s each on 16 vCPUs (AMD EPYC, Intel Xeon).", "levels of the glass in our DFT code, once with HSE06 and twice with dielectric-dependent PBE0, 6 runs (99 atoms): 423 to 667 s each on 16 vCPUs (Intel Xeon)."]}